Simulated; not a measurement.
{"formula": "KFeCl2F", "space_group": "P4/mmm", "property": "Bader charges", "method": {"name": "r²SCAN+U (U = 2.5 eV on Fe), with Bader's analysis of the density", "program": "our DFT code", "known_error": "In our tests on over 100 crystals, our DFT code's and VASP's mean charges of an element differed by 0.01 e in the median, and by about 0.3 e at most, in perchlorates, where our DFT code's match a calculation with all the electrons."}, "notes": ["A Bader charge is not an oxidation state: in a salt it's usually smaller, and in an alloy it also counts how the atoms share the space.", "Our own script averages the atoms' charges, and gives any maximum of the density on a bond between two like atoms of a non-metal or metalloid to those atoms.", "The remaining notes are on the crystal's structure and ground state.", "In our tests on five chlorides and bromides, the gap in r²SCAN with a U was up to 1.5 eV too narrow. We have tested no fluoride, whose gap may be several eV too narrow.", "r²SCAN+U can choose the wrong magnetic order, or give one to a crystal that really has none."], "values": {"mean_charges_e": {"K": 0.87, "Fe": 1.48, "Cl": -0.77, "F": -0.81}, "mean_basin_volumes_Å3": {"K": 20.2, "Fe": 10.6, "Cl": 28.6, "F": 15.2}}, "structure": {"cell": {"a": 5.097, "c": 3.967}, "sites": [["K", "1a", 0, 0, 0], ["Fe", "1d", 0.5, 0.5, 0.5], ["Cl", "2e", 0, 0.5, 0.5], ["F", "1c", 0.5, 0.5, 0]], "relaxed_in": "r²SCAN+U (U = 2.5 eV on Fe)", "starting_structure": "a calculated one from the Alexandria database"}, "ground_state": {"method": "r²SCAN+U", "program": "our DFT code", "energy_above_hull_meV_per_atom": 0, "magnetic_order": "antiferromagnetic"}, "run_times": {"this_property": ["Our DFT code, r²SCAN+U single point with Bader charges (10 atoms, 192 k-points, spin-polarised): 38 s on 4 vCPUs (Intel Xeon)."]}}